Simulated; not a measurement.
{"formula": "Nb2RhZn", "space_group": "P4/mmm", "property": "optical response and colour of a metal", "method": {"name": "r²SCAN", "program": "dft", "known_error": "In our tests on 21 metals, its reflectance near 633 nm missed the measured one by 4 percentage points in the median, but by 19 to 28 in copper, TiN and AuAl₂, and in an earlier test by 38 in VN."}, "notes": ["The spectrum is that of independent particles, without local fields or spin–orbit coupling. The free electrons' damping isn't calculated, but taken as 0.1 eV. The transitions between bands are smeared by 0.1 eV, and their lifetimes, which would smooth peaks and dips, are left out.", "A reflectance is a flat surface's at normal incidence, and the colour is that of its mirror reflection in daylight. They and ε are means over polarisations. The film is free-standing and has that mean ε, and the sunlight is AM1.5G. The sphere is far smaller than the wavelength, and a value for a range is a mean over photon energy.", "The lowest plasmon is taken as the first energy at which ε₁ rises through zero with an ε₂ under 2, or under 5 if that zero is sharp. The strongest peak of energy loss can lie far higher. Over 8 eV ε₁ often grazes zero, so the plasmon can be many eV wide, and another zero could have counted. Its energy hasn't been tested against measurement."], "values": {"unscreened_plasma_energy_of_free_electrons_eV": 5.9, "least_unscreened_plasma_energy_over_polarisations_eV": 5.56, "polarisation_of_plasmon_and_onset": "none, as they are those of the mean ε", "lowest_plasmon_eV": 14.4, "interband_onset_eV": null, "reflectance_percent": {"450 nm": 54, "550 nm": 63, "633 nm": 70, "650 nm": 71}, "permittivity_at_633_nm": {"ε1": -15, "ε2": 21}, "interband_ε2": {"0.5 eV": 96, "0.75 eV": 70, "1 eV": 46, "1.25 eV": 42, "1.5 eV": 35, "2 eV": 20, "3 eV": 14, "5 eV": 9.1}, "plasmonic_quality_−ε1/ε2_at_633_nm": 0.71, "colour_CIELAB": {"L*": 83, "a*": 3, "b*": 9, "C*": 9}, "sunlight_absorbed_by_an_opaque_piece_percent": 32, "daylight_through_a_10_nm_film_percent": 24, "width_of_hyperbolic_range_eV": 0.0, "absorption_of_a_small_sphere_in_water_um2_per_um3": {"400 to 700 nm": 15, "700 to 1350 nm": 3.2}, "mean_interband_ε2_from_800_to_2500_nm": 54}, "structure": {"cell": {"a": 3.93, "c": 4.05}, "sites": [["Nb", "2e", 0, 0.5, 0.5], ["Rh", "1a", 0, 0, 0], ["Zn", "1c", 0.5, 0.5, 0]], "relaxed_in": "r²SCAN", "starting_structure": "a calculated one from the Alexandria database"}, "ground_state": {"method": "r²SCAN", "program": "dft", "energy_above_hull_meV_per_atom": 92, "magnetic_order": "none"}, "notes_on_the_results": {"notes": ["The free electrons' plasma energy is 5.90 eV (6.1 across c and 5.6 along c). The mean ε₁ first rises through zero at 3.55 eV, but with an ε₂ of 16 that is too damped to count as a plasmon. The lowest zero that is sharp, or has little loss, is the plasmon at 14.40 eV.", "The mean ε₂ of the transitions between bands is already over 1 at 0.3 eV, the lowest energy that is looked at, so no onset is given. A clear window, in which it stays under 1 just above the plasmon, is looked for only where the plasmon lies under 5 eV.", "At 633 nm, depending on the polarisation, it reflects 73% across c and 63% along c, a contrast of 10 points.", "The absorption of a small sphere of it in water has no strong, clear peak between 0.5 and 5 eV, but rises to 56 μm² per μm³ by 5 eV. The sphere's plasmon needs ε₁ near −3.5 and a small ε₂.", "From 3.26 eV to 3.67 eV, ε₁ is negative for one polarisation and positive for another, and that is the widest of several such stretches. But to count as hyperbolic it has to be larger in size than ε₂ in both, and no such range is 0.05 eV wide. Within that stretch it comes nearest at 3.52 eV, where ε is 0.80 + 17i across c and −1.8 + 12i along c."]}, "run_times": {"this_property": ["r²SCAN single point with independent-particle optics (4 atoms, 896 k-points, 448-point k-mesh for the optics, 64 bands, k·p interpolation between the k-points): 36 s on 4 vCPUs (Intel Xeon)."]}}